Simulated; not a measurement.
{"subject": "A step of wet etching: the Si–Si bond of SiH₂F–SiH₃, attacked in water by H₂O₂ with HCl, as an oxidant, with 3 further water molecules", "context": "The cluster is a free molecule that stands for one site of silicon, with no lattice to hold it. The etchant is met in the SC-2 clean. Clusters and etchants are crossed systematically, so this needn't be a workable etch, and one step's rate isn't a film's etch rate.", "cluster_smiles": "F[SiH2:1][SiH3:2]", "etchant_smiles": "[OH:3][OH:4].Cl", "numbered_atoms": "1 is the centre, 2 leaves it, and 3 or an atom like it attacks, and parts from 4. Protons on N, O, S and halogens are free to move, so the names are of the starting forms.", "total_charge": 0, "method": {"search": "A learned potential (OrbMol-v2), with a correction for the solvent that we fitted to DFT, searched at random for the complexes, intermediates and saddles, with protons passing directly or by way of the other molecules. It kept only paths on which the named etchant breaks the named bond, though a water may bind the centre too, and which leave the cluster's other bonds whole. So an attack by another of the molecules, on another bond or on a capping group may be faster. Most of that search ran on a quicker network that we taught to copy the potential, which then refined the lowest. All structures are closed shells, so no path by way of radicals, or of the solid's own electrons and holes, was searched.", "structures_and_vibrations": "B3LYP-D4 in PySCF, in a C-PCM continuum of water with SMD's radii (but at least 2 Å for metals), then converged the lowest candidates, followed each saddle downhill to both its ends by relaxations in short steps, and gave the vibrations, by differences of its forces. Its basis is def2-SVP on H to F, and def2-TZVP on heavier atoms without the main groups' f functions, with diffuse functions on N, chalcogens and halogens. Every structure, vibration and energy here is from DFT or beyond. ", "energies": "Final energies are single points by PySCF, in the def2-TZVPD basis with density fitting, in SMD's continuum of water at 25 °C, with SMD18's radii for Br and I and at least 2 Å for each metal. Elements past Kr have def2's scalar-relativistic core potentials, and there is no other relativity, no spin–orbit coupling and no counterpoise correction. The second continuum is C-PCM, with 1.2 times the van der Waals radii (1.32 Å for H, and at least 2.4 Å for metals) and no surface tensions. The values in a vacuum are on the same structures. There most ions with two or more negative charges don't bind their last electrons, which only the basis holds in. CCSD(T) is a composite estimate of its basis limit in a vacuum, with ωB97M-V's solvation energy added: Hartree–Fock in quadruple zeta, MP2's correlation extrapolated from triple and quadruple zeta (both by PySCF), and Psi4's DLPNO-CCSD(T) less its local MP2 in triple zeta, with its normal cut-offs, but for a tight one on pairs and looser ones on triples. The bases are jun-cc-pV(n+d)Z for H, B to F and Al to Cl, cc-pwCVnZ for the d block, and aug-cc-pwCVnZ less its highest diffuse shell for the heavier p block, with core potentials from Cu on. The d block's outer cores and the heavier p block's d shells are correlated, and other cores are frozen. On 14 small reactions of ours, the local approximation was 0.014 eV (0.6% of their mean size) from canonical CCSD(T) on average, and at most 0.04 eV (3%), and bound every complex a little too weakly.", "charges_and_bond_orders": "Charges, Wiberg's bond orders (both in intrinsic atomic orbitals) and frontier levels are ωB97M-V's in SMD. Atoms are numbered by their lines in that point's own structure, and angles are in degrees.", "free_energies": "A free energy adds to each method's energy the zero-point and thermal terms of a rigid rotor and harmonic oscillator, with Grimme's free-rotor entropy for soft modes, at 1 mol/L. Each state is the lowest arrangement that was found for it, with no symmetry number or entropy of conformers, so values are for one bond. Changes of conformer and of hydrogen bonds, the moves of protons away from an intermediate's centre or within the reactants' and products' complexes, and a metal's uptake of water are all taken to be fast.", "barriers_and_rates": "The barrier is the largest rise in free energy along the path, from the separate reactants, their complex, or any intermediate that is reached before that rise's top. B3LYP-D4, with estimated thermal terms, judges which minima off the path are so reached. But where such a minimum seemed deep enough to raise the barrier, and its way in lay within about 30 kJ/mol of that top, ωB97M-V at 25 °C settles it for all methods. Every method's barrier is along the path that is lowest by ωB97M-V, which needn't be its own lowest. Rates are Eyring's, with no tunnelling or recrossing. The continuum is that of pure water at 25 °C at every temperature, which is a rough stand-in for a hot or concentrated bath, and its own entropy is counted in the energy. Bringing molecules together costs a gas's entropy here, so a barrier from the separate reactants probably grows too fast with temperature, by roughly 15 kJ/mol in 100 K, and these rates give no reliable activation energy."}, "known_errors": "These calculations missed their check against measurements, in every method. On 31 measured rates of molecules in water, ωB97M-V's barriers are 13 kJ/mol (17%) off on average, which is over a hundredfold in rate. It orders 49 of 53 clearly different pairs of molecules' rates rightly, but its differences are about as far off as the measured ones are large. Against 19 etch rates of Si, Ge and their compounds, each taken as one site's barrier, it's 27 kJ/mol (30%) off, and orders only 16 of 21 clear pairs rightly, so it doesn't predict selectivities. Its 22 activation energies are 30 kJ/mol (51%) too low on average. No molecule tested an oxidation, fluoride's attack on Si, or any bond of Si or Ge but Si–O, and nothing tested HfO₂, ZrO₂, a low-k film or any III–V compound but AlN. For Si–Si and Si–H bonds, ωB97M-V's barriers are 4 kJ/mol (5%) off on average against five etch rates of silicon, in baths with no oxidant. In our oxidations by peroxides, ωB97M-V is on average 14 kJ/mol (about 12% of the barrier) above CCSD(T) at 100 highest saddles whose O–O is over 1.7 Å, by up to 49, but on average level with it at 292 shorter ones. So a barrier with a long O–O is probably too high, and its choice between two mechanisms with unlike O–O lengths is unreliable. The products' complex is the lowest oxidised form that was found, which may lie further steps beyond the last saddle. In our own tests, three new searches in place of the one, with an earlier and less thorough way of following them up, moved 102 barriers by 4 kJ/mol (6%) on average, 13 of them by over 10, and by at most 26. Converging and vibrating the structures again in a triple-zeta basis on every atom moved 21 smaller cases' barriers by 1.2 kJ/mol (1.4%) on average, and by at most 4. The forces leave out the grid's response. Adding it, on a finer grid, moved 34 structures' free energies by 0.3 kJ/mol on average (0.4% of a typical barrier), and by at most 3.", "separate_reactants": {"about": "The zero of every level is the cluster alone at 1 mol/L, and the etchant together with its waters at 1 mol/L, each in the continuum. That leaves out the coming together of Cl⁻, H₃O⁺ and H₂O₂ from a dilute bath, whose free energy is +42 kJ/mol by ωB97M-V at 1 mol/L, from three waters round each.", "cluster": {"centre": "Si2", "centre's_charge": 0.93, "centre's_neighbours": [{"atoms": "Si2–Si3", "group": "SiH₃, which leaves", "length_ang": 2.348, "bond_order": 0.98, "charge": 0.37}, {"atoms": "Si2–F1", "group": "F", "length_ang": 1.64, "bond_order": 0.6, "charge": -0.6, "hydrogen_bonds_accepted": 0, "angle_from_the_leaving_atom": 109}, {"atoms": "Si2–H4", "group": "H", "length_ang": 1.483, "bond_order": 0.92, "charge": -0.16, "angle_from_the_leaving_atom": 113}, {"atoms": "Si2–H5", "group": "H", "length_ang": 1.483, "bond_order": 0.92, "charge": -0.16, "angle_from_the_leaving_atom": 113}], "highest_filled_eV": -10.294, "lowest_empty_eV": 0.876}, "etchant_with_its_waters": {"molecules": "H₂O₂ + Cl⁻ + H₃O⁺ + 2 H₂O", "highest_filled_eV": -9.955}}, "mechanism": "oxidation in one step", "lowest_path_found": [{"point": "the reactants' complex", "molecules": "Si₂H₅F + H₂O₂ + Cl⁻ + H₃O⁺ + 2 H₂O", "free_energy_at_25_C_kJ_per_mol": {"ωB97M-V": 18.6, "PBE0-D3(BJ)": 19.2, "r²SCAN-D4": 23.0, "LC-ωPBE-D3(BJ)": 17.2, "CCSD(T)": 23.6, "ωB97M-V in C-PCM": 26.8}, "energy_without_thermal_terms_by_ωB97M-V_kJ_per_mol": -30.5, "centre": "Si2", "centre's_charge": 0.87, "centre's_neighbours": [{"atoms": "Si2–Si3", "group": "SiH₃, which leaves", "length_ang": 2.345, "bond_order": 0.98, "charge": 0.36}, {"atoms": "Si2–F1", "group": "F", "length_ang": 1.664, "bond_order": 0.55, "charge": -0.62, "hydrogen_bonds_accepted": 0, "angle_from_the_leaving_atom": 105}, {"atoms": "Si2–H10", "group": "H", "length_ang": 1.475, "bond_order": 0.92, "charge": -0.16, "angle_from_the_leaving_atom": 116}, {"atoms": "Si2–H11", "group": "H", "length_ang": 1.478, "bond_order": 0.92, "charge": -0.16, "angle_from_the_leaving_atom": 115}]}, {"point": "saddle 1", "what": "Between the two ends of its descents, Si2–O4 forms, Si2–O5 forms, Si3–O5 forms, Si2–Si3 breaks, O4–O5 breaks, H17 moves from O8 to O4 and H22 moves from O5 to O9.", "unstable_mode_per_cm": "470i", "that_mode_mostly_changes": ["O4–O5", "Si3–O5"], "free_energy_at_25_C_kJ_per_mol": {"ωB97M-V": 93.5, "PBE0-D3(BJ)": 84.6, "r²SCAN-D4": 55.8, "LC-ωPBE-D3(BJ)": 110.7, "CCSD(T)": 94.8, "ωB97M-V in C-PCM": 102.1}, "energy_without_thermal_terms_by_ωB97M-V_kJ_per_mol": 40.1, "centre": "Si2", "centre's_charge": 1.02, "centre's_neighbours": [{"atoms": "Si2–Si3", "group": "SiH₃, which leaves", "length_ang": 2.431, "bond_order": 0.76, "charge": 0.35}, {"atoms": "Si2–F1", "group": "F", "length_ang": 1.721, "bond_order": 0.46, "charge": -0.66, "hydrogen_bonds_accepted": 0, "angle_from_the_leaving_atom": 87}, {"atoms": "Si2–O4", "group": "OH₂(O)", "length_ang": 2.89, "bond_order": 0.05, "charge": -0.37, "hydrogen_bonds_accepted": 0, "angle_from_the_leaving_atom": 105}, {"atoms": "Si2–O5", "group": "O(O)", "length_ang": 1.814, "bond_order": 0.5, "charge": -0.51, "hydrogen_bonds_accepted": 1, "angle_from_the_leaving_atom": 75}, {"atoms": "Si2–H10", "group": "H", "length_ang": 1.485, "bond_order": 0.89, "charge": -0.2, "angle_from_the_leaving_atom": 123}, {"atoms": "Si2–H11", "group": "H", "length_ang": 1.484, "bond_order": 0.89, "charge": -0.2, "angle_from_the_leaving_atom": 121}], "other_changing_bonds": [{"atoms": "Si3–O5", "length_ang": 2.627, "bond_order": 0.15}, {"atoms": "O4–O5", "length_ang": 1.618, "bond_order": 0.77}, {"atoms": "O4–H17", "length_ang": 1.065, "bond_order": 0.58}, {"atoms": "O8–H17", "length_ang": 1.43, "bond_order": 0.25}]}, {"point": "the products' complex", "molecules": "Si₂H₅OF + Cl⁻ + H₃O⁺ + 3 H₂O", "free_energy_at_25_C_kJ_per_mol": {"ωB97M-V": -522.6, "PBE0-D3(BJ)": -496.2, "r²SCAN-D4": -508.9, "LC-ωPBE-D3(BJ)": -510.9, "CCSD(T)": -529.3, "ωB97M-V in C-PCM": -524.0}, "energy_without_thermal_terms_by_ωB97M-V_kJ_per_mol": -578.6, "centre": "Si2", "centre's_charge": 1.41, "centre's_neighbours": [{"atoms": "Si2–Si3", "group": "SiH₃(O), which leaves", "length_ang": 3.089, "bond_order": 0, "charge": 1.02}, {"atoms": "Si2–F1", "group": "F", "length_ang": 1.634, "bond_order": 0.59, "charge": -0.6, "hydrogen_bonds_accepted": 0}, {"atoms": "Si2–O4", "group": "O(Si)", "length_ang": 1.642, "bond_order": 0.73, "charge": -1.01, "hydrogen_bonds_accepted": 1}, {"atoms": "Si2–H10", "group": "H", "length_ang": 1.468, "bond_order": 0.88, "charge": -0.18}, {"atoms": "Si2–H11", "group": "H", "length_ang": 1.465, "bond_order": 0.89, "charge": -0.18}]}], "barrier": {"at_25_C_kJ_per_mol": {"ωB97M-V": 93.5, "PBE0-D3(BJ)": 84.6, "r²SCAN-D4": 55.8, "LC-ωPBE-D3(BJ)": 110.7, "CCSD(T)": 94.8, "ωB97M-V in C-PCM": 102.1}, "range_over_the_methods_kJ_per_mol": 54.9, "that_range_as_percent_of_ωB97M-V's_barrier": 59, "by_ωB97M-V_it_runs": "from the separate reactants to saddle 1", "its_parts_by_ωB97M-V_kJ_per_mol": {"energy_in_a_vacuum": 99.6, "the_continuum": -59.6, "zero_point_energy": 3.0, "thermal_enthalpy": -0.4, "minus_T_times_entropy": 50.8}, "the_same_rise_by_the_structures'_B3LYP-D4_kJ_per_mol": 78.8}, "rates": [{"celsius": 25, "barrier_by_ωB97M-V_kJ_per_mol": 93.5, "log10_of_the_rate_per_second_with_1_mol_per_L_of_etchant_with_its_parts_together": {"ωB97M-V": -3.6, "PBE0-D3(BJ)": -2.0, "r²SCAN-D4": 3.0, "LC-ωPBE-D3(BJ)": -6.6, "CCSD(T)": -3.8, "ωB97M-V in C-PCM": -5.1}}, {"celsius": 80, "barrier_by_ωB97M-V_kJ_per_mol": 103.2, "log10_of_the_rate_per_second_with_1_mol_per_L_of_etchant_with_its_parts_together": {"ωB97M-V": -2.4, "PBE0-D3(BJ)": -1.1, "r²SCAN-D4": 3.2, "LC-ωPBE-D3(BJ)": -4.9, "CCSD(T)": -2.6, "ωB97M-V in C-PCM": -3.7}}], "net_reaction": {"about": "That bond's reaction with the neutral reagent, between separate molecules in the continuum with no explicit water, each at 1 mol/L but for water, which is pure. The path's own products may differ from these, as by taking up water. Against eight measured equilibria, ωB97M-V's net reactions are 28 kJ/mol (109%) too favourable for the four in which HF replaces a borate's OH, and 6 (47%) off on average for the rest.", "smiles": "F[SiH2][SiH3] + OO >> F[SiH2]O[SiH3] + O", "free_energy_at_25_C_kJ_per_mol": {"ωB97M-V": -535.8, "PBE0-D3(BJ)": -509.3, "r²SCAN-D4": -524.1, "LC-ωPBE-D3(BJ)": -523.8, "CCSD(T)": -546.3, "ωB97M-V in C-PCM": -538.2}, "energy_without_thermal_terms_by_ωB97M-V_kJ_per_mol": -553.5}, "starts_in_the_search": 8980, "series": ["Si–SiH₃, with H or F on the centre, in which what changes is the number of F groups on the centre", "SiH₂F–SiH₃ with each etchant"], "structures_ang": {"the separate cluster": ["F 0.768 0.328 -2.106", "Si 0.997 -0.154 -0.556", "Si -1.007 0.138 0.632", "H 2.106 0.674 -0.023", "H 1.417 -1.574 -0.622", "H -2.090 -0.667 0.011", "H -0.794 -0.316 2.031", "H -1.397 1.571 0.634"], "the reactants' complex": ["F -2.075 0.503 2.995", "Si -1.020 1.140 1.877", "Si -2.266 1.283 -0.104", "O 1.044 0.838 -2.823", "O 0.488 -0.477 -2.698", "Cl 0.958 2.268 -0.109", "O -0.671 -2.625 0.795", "O 1.352 -1.794 -0.574", "O 2.711 -0.119 0.749", "H 0.084 0.162 1.887", "H -0.641 2.435 2.482", "H -3.664 0.834 0.161", "H -2.329 2.676 -0.612", "H -1.714 0.399 -1.160", "H 0.989 1.220 -1.900", "H -0.478 -0.329 -2.705", "H 3.609 -0.029 0.390", "H -0.607 -2.379 1.732", "H -1.504 -2.227 0.491", "H 1.005 -1.285 -1.370", "H 0.547 -2.092 -0.016", "H 1.931 -1.133 -0.014", "H 2.250 0.730 0.525"], "saddle 1": ["F -3.237 0.961 2.380", "Si -2.137 0.600 1.107", "Si -0.448 1.785 2.393", "O -0.826 -0.176 -1.349", "O -0.630 0.513 0.102", "Cl 3.607 0.259 -1.141", "O 0.158 -2.602 -0.806", "O 0.980 0.990 -2.613", "O 1.543 -0.869 0.595", "H -2.333 -0.870 1.177", "H -2.924 1.295 0.058", "H -0.920 3.195 2.450", "H 0.969 1.796 1.953", "H -0.490 1.217 3.769", "H -0.538 -1.130 -1.201", "H -0.414 -3.234 -0.338", "H -0.055 0.298 -1.911", "H 1.038 0.695 -3.536", "H 0.547 -3.094 -1.549", "H 2.300 -0.484 0.005", "H 1.859 0.770 -2.206", "H 0.761 -0.226 0.527", "H 1.190 -1.690 0.131"], "the products' complex": ["F 3.372 -0.606 1.709", "Si 1.922 0.134 1.569", "Si -0.450 -1.819 1.888", "O 0.874 -1.075 1.201", "O 0.453 2.567 -1.366", "Cl -0.813 1.861 1.388", "O -2.558 0.480 -0.779", "O 1.007 -1.463 -1.635", "O -0.558 0.440 -2.382", "H 1.669 0.713 2.895", "H 2.092 1.052 0.441", "H -1.605 -1.678 0.979", "H -0.117 -3.254 2.047", "H -0.732 -1.215 3.208", "H -1.401 0.374 -1.795", "H -2.093 0.887 -0.003", "H -0.104 1.307 -2.061", "H 0.083 2.463 -0.451", "H -2.840 -0.397 -0.473", "H 0.710 -2.350 -1.896", "H 0.986 -1.458 -0.655", "H 0.047 3.375 -1.718", "H 0.054 -0.337 -2.113"]}, "run_times": ["search by a learned potential (OrbMol-v2) plus a model of solvation, 2 runs (15 to 23 atoms): 351 to 1,215 s each on 16 vCPUs (AMD EPYC, Intel Xeon).", "convergence of saddles, with the descents to their ends, by B3LYP-D4 in C-PCM water, in PySCF, 3 runs (23 atoms): 1,066 to 3,391 s each on 8 vCPUs (AMD EPYC, Intel Xeon).", "relaxation of the lowest candidates by B3LYP-D4 in C-PCM water, in PySCF, 3 runs (23 atoms): 136 to 317 s each on 8 vCPUs (AMD EPYC, Intel Xeon).", "vibrations by B3LYP-D4 in C-PCM water, in PySCF, 3 runs (23 atoms): 600 to 819 s each on 16 vCPUs (AMD EPYC, Intel Xeon).", "def2-TZVPD single points in PySCF, in four functionals in SMD water, and in ωB97M-V also in C-PCM and a vacuum, 11 runs (3 to 23 atoms): 18 to 933 s each on 4 vCPUs (AMD EPYC, Intel Xeon).", "search by a learned potential (OrbMol-v2) plus a model of solvation, 4 runs (3 to 9 atoms): 10 to 202 s each on 4 vCPUs (AMD EPYC).", "relaxation of the lowest candidates by B3LYP-D4 in C-PCM water, in PySCF, 5 runs (3 to 15 atoms): 17 to 205 s each on 4 vCPUs (AMD EPYC).", "vibrations by B3LYP-D4 in C-PCM water, in PySCF, 5 runs (3 to 15 atoms): 7 to 344 s each on 4 vCPUs (AMD EPYC)."]}